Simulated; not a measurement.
{"formula": "CsSb(PO4)2", "space_group": "R-3", "property": "refractive index and optical absorption", "method": {"name": "r²SCAN by independent particles, moved to HSE06's gap, without excitons, local fields, phonons or spin–orbit coupling", "program": "dft", "known_error": "In our tests on 54 crystals with direct gaps over 1.2 eV, it missed the refractive index measured below the gap by 3% on average, while Abbe numbers were about a quarter too high, and absorption near the edge was often only half the measured."}, "notes": ["If p, d or f levels of Sb form a band edge, spin–orbit coupling mixes them, which can brighten a weak or forbidden transition, though not one that parity forbids, and can shrink the spread between polarisations.", "Coordinates of k are in the reciprocal axes of the conventional cell.", "The remaining notes are on the crystal's structure and ground state.", "The gap in r²SCAN is typically 20 to 30% too narrow, by our tests."], "values": {"refractive_index_at_long_wavelengths": 1.62, "electronic_permittivity": 2.63, "refractive_index_at_589_nm": 1.64, "refractive_index_at_589_nm_by_polarisation": {"across c": 1.62, "along c": 1.67}, "birefringence_at_long_wavelengths": 0.039, "birefringence_at_589_nm": 0.045, "abbe_number": 55, "onset_of_direct_absorption_at_1_per_μm_eV": 5.56, "onset_above_band_gap_eV": 0.31, "onset_of_direct_absorption_at_10_per_μm_eV": 5.84, "direct_absorption_at_589_nm_per_μm": 0, "efficiency_of_an_ideal_solar_cell_0.5_μm_thick_by_direct_absorption_percent": 0.0}, "structure": {"cell": {"a": 4.842, "c": 27.798}, "sites": [["Cs", "3a", 0, 0, 0], ["Sb", "3b", 0, 0, 0.5], ["P", "6c", 0, 0, 0.2291], ["O", "6c", 0, 0, 0.2823], ["O", "18f", 0.0173, 0.3859, 0.875]], "relaxed_in": "r²SCAN", "starting_structure": "a calculated one from the Alexandria database"}, "ground_state": {"method": "r²SCAN", "program": "dft", "energy_above_hull_meV_per_atom": 0, "magnetic_order": "none"}, "notes_on_the_results": {"notes": ["Every transition is moved up by 1.15 eV, which makes the least direct gap 5.38 eV, as in HSE06. The band gap in HSE06 is 5.25 eV, and without phonons nothing is absorbed between the two.", "The transition across r²SCAN's least direct gap, at a point near k = (0.02, 0.02, 0.78), is weak: its Kane energy 2|p|²/m is 0.05 eV, as a mean over polarisations (0.06 across c and 0.01 along c). That is summed over the 2 transitions within about 0.03 eV of the lowest. The first transition at that point whose mean Kane energy is 1 eV or more lies 1.58 eV higher.", "Some polarisation reaches 1 per μm at 5.48 eV, and at 5.69 eV all of them do, a spread of 0.21 eV. By axis, it is first reached at 5.69 eV across c and 5.48 eV along c.", "Up to 12 eV, the mean ε₂, smoothed by 0.1 eV, has 5 peaks, of which the lowest in energy and the most prominent are 1.9 at 6.0 eV, 1.5 at 7.0 eV, 1.3 at 7.7 eV and 1.8 at 10.0 eV.", "The onsets share the error of HSE06's gap. In our tests on crystals other than halides to which it gave 4 to 6 eV, HSE06 missed 14 measured band gaps by 0.4 eV on average, nearly always too narrow, and 28 edges of absorption by as much, either way."]}, "run_times": {"this_property": ["HSE06 single point with band energies (12 atoms, 32 k-points, bands at 1 k-point): 12 s on 16 vCPUs (Intel Xeon).", "r²SCAN single point with independent-particle optics (12 atoms, 100 k-points, 81 bands, k·p interpolation between the k-points): 34 s on 4 vCPUs (Intel Xeon).", "r²SCAN single point with independent-particle optics (12 atoms, 100 k-points, 1 k-point for the optics, 23 empty bands): 16 s on 4 vCPUs (Intel Xeon).", "Together these used 6.5 vCPU-minutes."]}}